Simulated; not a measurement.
{"formula": "V2Ru5Rh", "space_group": "I4/mmm", "property": "Bader charges", "method": {"name": "r²SCAN, with Bader's analysis of the density", "program": "our DFT code", "known_error": "In our tests on over 100 crystals, our DFT code's and VASP's mean charges of an element differed by 0.01 e in the median, and by about 0.3 e at most, in perchlorates, where our DFT code's match a calculation with all the electrons."}, "notes": ["Sites are numbered by element in the order of the structure's list, and are given only where an element's atoms differ by 0.05 e or more.", "A Bader charge is not an oxidation state: in a salt it's usually smaller, and in an alloy it also counts how the atoms share the space.", "Our own script averages the atoms' charges, and gives any maximum of the density on a bond between two like atoms of a non-metal or metalloid to those atoms.", "Electrons between the atoms, as in an electride, count as an atom's unless the density has a maximum there."], "structure": {"cell": {"a": 5.333, "c": 7.561}, "sites": [["V", "4c", 0, 0.5, 0], ["Ru", "2a", 0, 0, 0], ["Ru", "8f", 0.25, 0.25, 0.25], ["Rh", "2b", 0, 0, 0.5]], "relaxed_in": "r²SCAN", "starting_structure": "a calculated one from the Alexandria database"}, "values": {"mean_charges_e": {"V": 1.21, "Ru": -0.37, "Rh": -0.58}, "charges_of_unlike_sites_e": {"Ru1": -0.41, "Ru2": -0.36}, "mean_basin_volumes_Å3": {"V": 9.1, "Ru": 14.9, "Rh": 15.0}}, "ground_state": {"method": "r²SCAN", "program": "our DFT code", "energy_above_hull_meV_per_atom": 85, "magnetic_order": "none"}, "run_times": {"this_property": ["Our DFT code, r²SCAN single point with Bader charges (8 atoms, 800 k-points): 12 s on 4 vCPUs (AMD EPYC)."]}}